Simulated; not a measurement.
{"what": "the Al 2p XPS line, atom by atom", "series": ["the Al 2p line in this stack, by the atom's bonds and depth, with typical atoms of the commonest and the most unlike bondings"], "stack": "amorphous HfO₂ on amorphous Al₂O₃", "model": "The clean cell has 250 atoms and is 11.0 × 11.0 Å in the plane. It repeats 12 Å of amorphous HfO₂ and 11 Å of amorphous Al₂O₃, with no vacuum. The periodic stack has 12 Å of amorphous HfO₂ and 11 Å of amorphous Al₂O₃, with two abrupt interfaces and no hydrogen. Both glasses were melted and quenched together, with walls to keep their cations from mixing, on the learned potential NEP89, and then annealed on the learned potential PET-MAD, while a restraint kept the layers from polarising along the normal. This one was chosen from 8 that r²SCAN relaxed, by their energies, gaps, built-in fields and odd coordinations. r²SCAN aged it by keeping whichever of 210 local disturbances lowered it, and relaxed its atoms and its period at a fixed area. It is one model of many possible local structures.", "method": "XPS binding energies by ΔSCF in VASP 6.6.1, with plane waves to 420 eV and PAW potentials, in the screened hybrid HSE06, the meta-GGA r²SCAN and the GGA PBEsol, each self-consistent. A binding energy is the total energy with one core electron taken from one atom, less the ground state's, with the atoms held. The valence electrons relax about the hole. The hole is spherical and has no spin, and the other core electrons are frozen, so there are no multiplets, spin–orbit splittings, satellites or widths. The structures were relaxed beforehand in our DFT code's HSE06. The runs have the one k-point (¼, ¼, ¼). The electron leaves the cell, and the hole's periodic images are removed by this study's own solution of Komsa and Pasquarello's model, with the layers' calculated optical permittivities. That leaves a lone hole at its nearest interface, with the thick layer on each side going on for ever, and with any layer of under 8.5 Å between them as it is. No layer has free carriers. The PAW files are Al_GW, Hf_sv_GW and O. VASP's warning from BRMIX comes once, as a charged cell's run starts from neutral atoms' densities, and is harmless there. Where mixing didn't settle, a run went on by direct minimisation, and any error from FEXCP is that first try's.", "known_errors": "Against measurements, this study's HSE06 values (r²SCAN's at metals) were off on average by 0.32 eV (28.4%) in 55 shifts of atoms at interfaces or defects (with the right sign in 50 of the 51 of 0.3 eV or more), 0.33 eV (12.1%) in 16 shifts between layers (with the right sign in 16 of the 16 of 0.3 eV or more) and 0.42 eV (42% of a typical shift of 1 eV) in 38 lines counted from another element's or from a metal's Fermi level. Our marks are 25% with nine right signs in ten for each of the first two groups, and 0.5 eV for the third. By those, the first misses. Without GeO₂'s values, whose miss led us to change Ge's PAW file, the first group was 0.29 eV (26.6%) off, and the first misses. 49 more measured values have no calculated one. A measured peak's assignment to a bonding is itself often inferred, and some were measured on another shell, as Ga's and Ge's 3d. As a test of the frozen core, HSE06's shifts between gas molecules were set against all-electron ΔSCF in PySCF: Al 2p was, on average over 2 shifts, 0.15 eV (12%) off. In r²SCAN, a cell of twice the area moved six shifts in three clean stacks by up to 0.04 eV (4% of a shift of 1 eV), and a 4 × 4 mesh of k-points by up to 0.01. A shift between two layers includes this model's interface dipole. Its error can only be judged from the band offsets, which have the functional's own error too. In our DFT code's HSE06 its barrier for electrons from amorphous HfO₂ into amorphous Al₂O₃, as a mean over its interfaces, is 0.35 eV (126%) under the difference of their measured barriers on Si, and has the opposite sign, so which side's band edge is the higher is probably wrong here.", "conventions": "A shift is positive where the binding energy is higher, and counts from a layer's mean line in the clean stack: Al 2p from that of the amorphous Al₂O₃. A mean line is that of the layer's regular inner atoms, with their mean initial state and the mean screening of up to three of them. A shift's initial-state part is that of the core's Kohn–Sham level in the ground state, and its final-state part is the rest, which comes from how the hole is screened. Where both layers have an element, each atom's shift counts from the layer in which it lies. No shift between the two layers is given, since this model's interface dipole is probably far from a real stack's. Each binding energy is calculated as a difference from the same line in a gas, and put on an absolute scale by the measured Al 2p at 79.33 eV in Al(C₅H₇O₂)₃ (as given in Schaaf, Lawrence Berkeley Laboratory preprint LBL-4176, 1975, on an old scale that is probably about 0.2 eV low). A shift uses no measured value. The valence edge of amorphous HfO₂ is its bulk's, at the layer's middle in the clean stack, in each functional's own bands, and a crystal's includes spin–orbit coupling. Its distance from this cell's last filled level is our DFT code's, with r²SCAN's for PBEsol. A measurement from the Fermi level is higher by that level's height over the edge. An IAO charge is an atom's charge in our DFT code's intrinsic atomic orbitals, in HSE06, without the hole. Atoms keep their numbers in the clean stack. A depth counts from the plane that divides two layers, which an interface's own atoms can lie on either side of. Interface 1 is amorphous HfO₂ under amorphous Al₂O₃. Interface 2 is amorphous HfO₂ over amorphous Al₂O₃.", "mean_lines": [{"line": "Al 2p", "layer": "amorphous Al₂O₃", "inner_atoms": 23, "of_which_a_hole_counts_in_the_mean": 3, "shift_eV": "the zero", "standard_deviation_of_their_initial_state_shifts_in_PBEsol_eV": 0.25, "slope_of_the_layer's_initial_state_shifts_along_z_in_PBEsol_eV_per_nm": -0.36, "part of the line that is screening by the other layers, in the continuum model, eV": -0.05}], "atoms_with_a_hole": [{"atom": "Al158", "place": "0.9 Å into the amorphous Al₂O₃ from interface 1", "bonds_angstrom": {"O245": 1.775, "O66": 1.783, "O201": 1.806, "O232": 1.856}, "iao_charge": 1.29, "Al 2p shift, eV": {"HSE06": 0.16, "r²SCAN": 0.13, "PBEsol": 0.14}, "parts_of_PBEsol's_shift_eV": {"initial_state": 0.35, "final_state": -0.21}}, {"atom": "Al165", "place": "5.2 Å into the amorphous Al₂O₃ from interface 1", "bonds_angstrom": {"O115": 1.694, "O240": 1.809, "O183": 1.835, "O78": 1.835}, "iao_charge": 1.34, "Al 2p shift, eV": {"HSE06": 0.25, "r²SCAN": 0.24, "PBEsol": 0.24}, "parts_of_PBEsol's_shift_eV": {"initial_state": 0.23, "final_state": 0.01}}, {"atom": "Al154", "place": "5.6 Å into the amorphous Al₂O₃ from interface 1", "bonds_angstrom": {"O98": 1.735, "O181": 1.737, "O231": 1.749, "O240": 1.752}, "iao_charge": 1.37, "Al 2p shift, eV": {"HSE06": -0.27, "r²SCAN": -0.28, "PBEsol": -0.24}, "parts_of_PBEsol's_shift_eV": {"initial_state": -0.29, "final_state": 0.05}}, {"atom": "Al138", "place": "5.6 Å into the amorphous Al₂O₃ from interface 2", "bonds_angstrom": {"O67": 1.806, "O205": 1.806, "O76": 1.839, "O223": 1.906, "O183": 1.984}, "iao_charge": 1.32, "Al 2p shift, eV": {"HSE06": -0.12, "r²SCAN": -0.12, "PBEsol": -0.14}, "parts_of_PBEsol's_shift_eV": {"initial_state": -0.08, "final_state": -0.06}}, {"atom": "Al122", "place": "2.1 Å into the amorphous Al₂O₃ from interface 2", "bonds_angstrom": {"O68": 1.746, "O71": 1.75, "O209": 1.759, "O204": 1.773}, "iao_charge": 1.34, "Al 2p shift, eV": {"HSE06": -0.3, "r²SCAN": -0.32, "PBEsol": -0.29}, "parts_of_PBEsol's_shift_eV": {"initial_state": -0.23, "final_state": -0.06}}, {"atom": "Al145", "place": "0.5 Å into the amorphous Al₂O₃ from interface 2", "bonds_angstrom": {"O49": 1.814, "O108": 1.821, "O212": 1.837, "O91": 1.854, "O101": 1.924}, "iao_charge": 1.28, "Al 2p shift, eV": {"HSE06": -0.1, "r²SCAN": -0.12, "PBEsol": -0.13}, "parts_of_PBEsol's_shift_eV": {"initial_state": 0.1, "final_state": -0.23}}, {"atom": "Al161", "place": "at interface 2", "bonds_angstrom": {"O49": 1.838, "O236": 1.842, "O101": 1.846, "O189": 1.911, "O173": 1.948, "O86": 1.991}, "iao_charge": 1.19, "Al 2p shift, eV": {"HSE06": -0.42, "r²SCAN": -0.42, "PBEsol": -0.47}, "parts_of_PBEsol's_shift_eV": {"initial_state": -0.14, "final_state": -0.33}}], "agreement_of_the_functionals_on_those_shifts": {"margin": 0.1, "all methods": {"on_each_atom's_sign": {"agree": 6, "disagree": 0, "too_close_to_tell": 1}, "on_each_pair's_order": {"agree": 16, "disagree": 0, "too_close_to_tell": 5}}, "r²SCAN against HSE06": {"on_each_atom's_sign": {"agree": 6, "disagree": 0, "too_close_to_tell": 1}, "on_each_pair's_order": {"agree": 17, "disagree": 0, "too_close_to_tell": 4}, "mean_difference": -0.0129, "mean_absolute_difference_as_percent_of_the_mean_size": 5.6, "mean_absolute_difference_in_changes_between_atoms_as_percent_of_their_mean_size": 4.5}, "PBEsol against HSE06": {"on_each_atom's_sign": {"agree": 6, "disagree": 0, "too_close_to_tell": 1}, "on_each_pair's_order": {"agree": 17, "disagree": 0, "too_close_to_tell": 4}, "mean_difference": -0.0129, "mean_absolute_difference_as_percent_of_the_mean_size": 10.5, "mean_absolute_difference_in_changes_between_atoms_as_percent_of_their_mean_size": 10.6}}, "PBEsol's initial-state shifts of all the Al atoms, with no hole": [{"layer": "amorphous Al₂O₃", "bonded_to": "four O", "atoms": 19, "mean_eV": -0.03, "range_eV": [-0.4, 0.35]}, {"layer": "amorphous Al₂O₃", "bonded_to": "five O", "atoms": 32, "mean_eV": 0.11, "range_eV": [-0.44, 0.76]}, {"layer": "amorphous Al₂O₃", "bonded_to": "six O", "atoms": 1, "mean_eV": -0.14}], "median minutes for one hole on 32 CPUs, with each functional starting from the last one's orbitals": {"PBEsol": 4.9, "r²SCAN": 4.3, "HSE06": 30.2}, "run_times": ["single points of the ground state in VASP, in PBEsol, then r²SCAN, then HSE06 (250 atoms): 2,597 s on 32 vCPUs (Intel Xeon).", "single points with a core hole in VASP, in PBEsol, then r²SCAN, then HSE06, 7 runs (250 atoms): 1,787 to 2,726 s each on 32 vCPUs (AMD EPYC)."]}